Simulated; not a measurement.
{"formula": "Fe2Al4Si5O18", "space_group": "Cccm", "property": "effective masses", "method": {"name": "r²SCAN+U without spin–orbit coupling or phonons, as the bare bands' conductivity masses, averaged over each edge's carriers at 300 K", "program": "The DFT code and BoltzTraP2 26.3.1"}, "notes": ["A carrier's mass is the harmonic mean over directions.", "The distance to the next band is the least at one k-point, among the states within 0.1 eV of the edge.", "The moments are held in their order, which a real crystal may have lost at 300 K. Another order, even of nearly the same energy, can halve or double a heavy mass.", "Values are capped at 50 mₑ. A heavier mass is only rough, and the interpolation's noise can make it far too light.", "These masses can depend strongly on the U, and with the same U two codes differed by a quarter in one of our tests. Real carriers in such a crystal may hop as small polarons, which are left out.", "Coordinates of k are in the reciprocal axes of the conventional cell.", "The remaining notes are on the crystal's structure and ground state.", "In our tests on oxides, the gap in r²SCAN with a U missed measured ones by 0.5 eV on average, and was about as often too wide as too narrow.", "r²SCAN+U can choose the wrong magnetic order, or give one to a crystal that really has none."], "caution": "Some of these results are doubtful; see the notes after them.", "structure": {"cell": {"a": 9.861, "b": 17.274, "c": 9.303}, "sites": [["Fe", "8h", 0, 0.1632, 0.25], ["Al", "8k", 0.25, 0.25, 0.2497], ["Al", "8l", 0.193, 0.0498, 0], ["Si", "4a", 0, 0, 0.25], ["Si", "8l", 0.0793, 0.3097, 0], ["Si", "8l", 0.2334, 0.6346, 0], ["O", "8l", 0.0759, 0.6618, 0], ["O", "8l", 0.1867, 0.3784, 0], ["O", "8l", 0.2488, 0.5435, 0], ["O", "16m", 0.0851, 0.061, 0.1516], ["O", "16m", 0.1041, 0.2553, 0.1421], ["O", "16m", 0.1964, 0.1731, 0.3575]], "relaxed_in": "r²SCAN+U (U = 2.5 eV on Fe)", "starting_structure": "a measured one from the Crystallography Open Database"}, "values": {"electron_mass_mₑ": 22, "electron_masses_by_direction_mₑ": {"along a": 16, "along c": 19, "along b": 42}, "electron_density_of_states_mass_mₑ": 6.9, "effective_density_of_conduction_states_at_300_K_per_cm3": 4.5e+20, "conduction_bottom_at": "Γ", "distance_to_the_next_conduction_band_of_its_spin_eV": 0.0, "hole_mass_mₑ": "over 50", "hole_masses_by_direction_mₑ": {"along c": "over 50", "along a": "over 50", "along b": "over 50"}, "hole_density_of_states_mass_mₑ": 30, "effective_density_of_valence_states_at_300_K_per_cm3": 4e+21, "valence_top_at": "zone-boundary point k = (0, 1, 0)", "distance_to_the_next_valence_band_of_its_spin_eV": 0.0}, "ground_state": {"method": "r²SCAN+U", "program": "dft", "energy_above_hull_meV_per_atom": 6, "magnetic_order": "antiferromagnetic", "kind_of_order_is_decided_in_this_method": false}, "notes_on_the_results": {"notes": ["The valence band comes within 0.02 eV of its top at Γ too.", "Holes, whose edge lies at the zone-boundary point k = (0, 1, 0): 1100 mₑ along c, 1200 along a and 16000 along b, with a harmonic mean of 1700. Their band comes within 0.02 eV of that edge at Γ, where the gap counts as direct. Their density-of-states mass, with all bands and valleys, is 29.6 mₑ. At the edge's own wavevector, the next band of its spin lies 0.01 eV lower. Among the states within 0.1 eV of the edge, that vertical distance falls to zero.", "The interpolation failed our checks on a uniform k-mesh of 72 points, so these masses are from one of 200, with any finer points near the band edges.", "The remaining notes are on the crystal's structure and ground state.", "The magnetic order is undecided, since the lowest states are too close to rank with confidence.", "The gap depends on the order: in r²SCAN+U and on the same k-points, another state, with a net moment of 4.0 μB per formula unit, has a gap that is 0.16 eV narrower."], "on_the_method": {"known_error": "We have no test on magnets or on bands as narrow as its electrons' and holes', whose masses depend strongly on the functional and the U, and whose real carriers often hop as small polarons."}}, "run_times": {"this_property": ["r²SCAN+U single point with band energies, 8 runs (58 atoms, 72 k-points, spin-polarised): from 69 s (bands at 24 k-points) to 5.5 min (bands at 320 k-points) on 16 vCPUs (AMD EPYC), summing to 30 min.", "BoltzTraP2, band interpolation and Boltzmann transport, 2 runs (58 atoms, 14 bands): 3 s (58 irreducible k-points) and 4 s (254 irreducible k-points) on 4 vCPUs (AMD EPYC).", "Together these used 7.9 vCPU-hours."]}}